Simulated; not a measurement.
{"formula": "SrP3", "space_group": "C2/m", "property": "point defect", "of": {"defect": "As on P's site", "site": ["P", "8j", 0.1513, 0.2476, 0.987]}, "method": {"name": "r²SCAN supercell at one k-point, searched from several starting structures in PBEsol, corrected for its size, and set against HSE06's band edges", "program": "VASP 6.6.1, with our DFT code for the band edges and the permittivity, and pydefect 0.10.1 for the correction"}, "caution": "Some of these results are doubtful; see the notes after them.", "structure": {"cell": {"a": 11.533, "b": 7.442, "c": 8.612, "beta": 103.82}, "sites": [["Sr", "4i", 0.0423, 0, 0.2401], ["Sr", "4i", 0.2933, 0, 0.7234], ["P", "4i", 0.3275, 0, 0.3396], ["P", "4i", 0.4154, 0, 0.1338], ["P", "8j", 0.0976, 0.263, 0.5235], ["P", "8j", 0.1513, 0.2476, 0.987]], "relaxed_in": "r²SCAN", "starting_structure": "a calculated one from the Materials Project"}, "values": {"host_band_gap_eV": 0.97, "stable_charges": [0], "transition_levels": [], "formation_energy_with_fermi_level_at_valence_band_top_eV": {"+2": 0.59, "+1": 0.22, "0": 0.07}, "formation_energy_with_fermi_level_in_mid_gap_eV": 0.07, "growth_for_these_energies": {"favours_the_defect": "most", "chemical_potentials_from_elements_at_0_K_eV": {"As": -0.14, "P": -0.21}, "in_equilibrium_with": ["solid SrAs₃ from the Materials Project"]}}, "ground_state": {"method": "r²SCAN", "program": "our DFT code", "energy_above_hull_meV_per_atom": 0, "magnetic_order": "none"}, "notes_on_the_results": {"notes": ["Charges from +2 to −2 were calculated, in a supercell of 48 atoms whose images lie 9.9 Å apart. There, at one mean-value k-point, away from Γ, VASP relaxed 17 defect structures with PBEsol, and then, with r²SCAN, the best at each charge that the defect held. A relaxation stops, often at its first step in the second functional, once it is predicted to gain under 4 meV more in the first or 8 meV in the second, and that gain is counted. One that runs out of steps may have up to 50 meV left. The size correction (after Kumagai and Oba) uses a static permittivity of 12.3 to 17.6 by axis. Of three sites it is on the one that is lowest at a charge of 0, by 0.12 and 0.19 eV in PBEsol. Its other charges were started only there, and on another site its levels may differ. Of the four sites that P has, only three were calculated.", "Aligned by the mean electrostatic potential, HSE06's valence-band top lies 0.27 eV below r²SCAN's, and its conduction-band bottom 0.11 eV above r²SCAN's, whose gap is 0.59 eV with the supercell's settings. Unless it is said below, a deep level stays put while those edges move, so its depth changes by that edge's shift.", "The defect is neutral at every Fermi level, with no level in the gap. No positive state was found to be stable in the gap (though the crossing (+1/0) lies only 0.16 eV inside the valence band).", "At a charge of 0, it has 2 P at 2.32 to 2.35 Å, where P had 2 P at 2.20 to 2.23 Å.", "At a charge of +2 and +1, where it isn't stable, the last carriers may be the band's own, which only so small a cell holds near the defect. An electron that might trap itself beside it wasn't sought. Only the nearest neighbours are listed, so longer bonds may be left out.", "The remaining notes are on the crystal's structure and ground state.", "At its size, the gap in r²SCAN is typically 20 to 40% too narrow, by our tests, and can be under half the real one."], "on_the_method": {"known_error": "This sort of defect wasn't checked systematically, but donors' levels deeper than 0.1 eV were 0.4 eV from measured ones on average, and anion vacancies' 0.6 eV; formation energies were 0.5 eV off for Schottky and Frenkel pairs, nearly all in halides, and a like calculation of neutral oxygen vacancies was 0.8 eV off."}}, "run_times": {"this_property": ["Our DFT code, r²SCAN single point (16 atoms, 30 k-points): 11 s on 4 vCPUs (AMD EPYC).", "Our DFT code, HSE06 single point with band energies (16 atoms, 48 k-points, bands at 3 k-points): 2.3 min on 16 vCPUs (Intel Xeon).", "Our DFT code, r²SCAN single point with band energies (16 atoms, 75 k-points, bands at 4 k-points): 8 s on 4 vCPUs (AMD EPYC).", "Our DFT code, r²SCAN DFPT Γ-point phonons, permittivity and Born charges with their ground state (16 atoms, 128 k-points, further k-points of its own for the field's response): 3.6 min on 16 vCPUs (AMD EPYC).", "pydefect, finite-size charge corrections, 14 runs: 2 to 5 s each on 4 vCPUs (AMD EPYC), summing to 35 s.", "Its runs, timed or not, include those on the perfect crystal, and any on an element, but not those behind its hull of competing phases."]}}